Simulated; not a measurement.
{"step": "SiH3CH2CHCH2* → SiH2CH2CHCH2* + H*", "face": "δ-Ni₂Si(100)", "about": "Part of a network of reactions for the thermal atomic layer deposition of Ni2Si on itself. The slab was cut from the crystal at rev-vdW-DF2's lattice (a = 5.016, b = 3.715, c = 7.040 Å), and is 6.9 Å thick, with its lowest 44% of atoms held and Ni outermost. In rev-vdW-DF2 it had the lowest surface energy, by only 1 to 3%, of 57 endings of 9 low-index faces that aren't polar, each in its smallest cell, at chemical potentials midway between those of the film's equilibria with its two neighbouring solids. In rev-vdW-DF2's tests of this slab with Cl, CO and an adatom, a finer k-mesh than the energies' moved an energy of adsorption by up to 0.007 eV (0.5%), a wider cell (where the site was the same) by 0.009 eV (0.7%), and more held layers by 0.07 eV (5.0%), where the percentages are of those energies' mean size. The film is taken to be this form of the crystal, though it may grow in another, or be amorphous.", "method": "Plane-wave PAW DFT in our DFT code. rev-vdW-DF2 made the structures and vibrations, from starts that learned potentials proposed, and r²SCAN+rVV10, optB88-vdW and RPBE are single points on those structures. optB88-vdW is close kin to rev-vdW-DF2, so their agreement shows little, and RPBE has no dispersion, so it binds large fragments too weakly. A star marks what is adsorbed. Each fragment is alone in its cell on a clean face, where a film that grows is crowded and rough. Energies are electronic, with no zero-point energy unless they say so. The slab is Ni48Si24, with its lowest 32 atoms held, in a cell of 1.05 nm² by 22.5 Å, with a dipole correction. Its k-mesh is 2×2 shifted for structures and 3×3 for energies, which are extrapolated from a Gaussian smearing of 0.2 eV. Each energy had a search for lower electronic states. rev-vdW-DF2's also tested for a magnet, and the other methods have spin only where it found one. Wavenumbers are with the slab held still, so by the reduced mass the stretch of a bond to one of its atoms is too low, by up to about half where that atom is much the lighter. Reactants and products are each at their lowest found, and apart, from runs that aren't among those timed here. For a metal complex that any cycle doses, a whole silane, H2, O2, O3 and N2O, that is only among the forms in which it lands from the gas. Free molecules and solids were relaxed in rev-vdW-DF2 too, in cells and meshes of their own, and each method has one cutoff for them and the slab. Atoms count as bonded within 1.22 times the sum of their covalent radii plus 0.1 Å, and hollows of different stacking aren't told apart.", "search": "The learned potential PET-MAD began 18 scans and 40 guesses with the bonds half made, and refined the lowest, which it also tried at 24 other places. Another learned potential climbed from 32 copies of the lowest tops. DFT tried 2 of the lowest paths, and a lower one may exist. Moves between sites and conformers are taken to be faster than the step. One calculator jumped between all these structures, which is the likely cause of any warning on its trajectory's energy.", "known_errors": ["Against 15 barriers of small molecules on Ru, Rh, Ir and NiAl, derived from measurements (three are those of functionals that match molecular beams, one of them RPBE), the mean absolute error was 0.41 eV (46% of the mean size) in rev-vdW-DF2, 0.50 (55%) in r²SCAN+rVV10, 0.35 (39%) in optB88-vdW and 0.16 (18%) in RPBE. On average rev-vdW-DF2 put the 7 from the gas 0.56 eV (77%) too low, the 5 splittings on the surface 0.29 eV (31%) too low and the 3 recombinations 0.28 eV (22%) too high. In rev-vdW-DF2, 29 differences between them of over 0.2 eV (0.87 on average) were 58% off, and 86% had the right sign. So rev-vdW-DF2 missed our pass mark (0.2 eV and 25%, with differences under 50% off and 85% right in sign). RPBE met it. Trends between faces are barely tested. No measured case had a halogen, a precursor or a large ligand, or was on Mo or a silicide.", "A random 162 steps were searched again on PET-MAD alone, about three times as hard and from another seed. In rev-vdW-DF2 its top was over 0.1 eV lower (about 14% of a typical barrier) in 24, and that much higher in 11. Only 10 of the lower ones were converged saddles that lead to the products, and those were at most 0.5 eV lower.", "As a test of the program alone, VASP made r²SCAN+rVV10 single points on the same structures for 1099 steps of smaller fragments without spin. Its barriers differed from our DFT code's by a mean 0.004 eV (0.6% of their mean size), and by at most 0.03."], "outcome": "The top is a saddle that was converged on DFT's forces, with a negative curvature along its mode. DFT relaxations from its two sides gave the structures before and after it. Those could stop at 0.05 eV/Å, so either may be a shelf and no true minimum.", "top_above_the_reactants_eV": {"rev-vdW-DF2": 0.02, "r²SCAN+rVV10": 0.02, "optB88-vdW": 0.03, "RPBE": 0.03, "range": "0.01 eV, of values near zero (0.01 eV without RPBE)"}, "top_above_the_free_molecule_eV": {"rev-vdW-DF2": -2.76, "r²SCAN+rVV10": -3.17, "optB88-vdW": -2.58, "RPBE": -1.6, "range": "1.57 eV, 62% of their mean size (0.59 eV without RPBE)", "signs": "agree"}, "reaction_energy_eV": {"rev-vdW-DF2": -0.26, "r²SCAN+rVV10": -0.28, "optB88-vdW": -0.13, "RPBE": -0.19, "range": "0.15 eV, 70% of their mean size (0.15 eV without RPBE)", "signs": "agree"}, "rates": {"about": "By transition-state theory, at kT/h over the highest in free energy of the top and the two sides, with no tunnelling, diffusion or count of equivalent paths. Where two fragments meet, a constant is per site, and is to be multiplied by both coverages. The adsorbate's atoms vibrate harmonically on a rigid slab, with imaginary modes and those under 50 cm⁻¹ raised to that, which understates the entropy of what is loosely bound.", "°C": [200, 300, 400], "forward": {"rev-vdW-DF2_zero_point_change_to_the_top_eV": -0.04, "rev-vdW-DF2_prefactor_over_the_top_at_300_°C_per_s": "8.2e+12", "log10_rate_constant_per_s": {"rev-vdW-DF2": [13.0, 13.1, 13.1], "r²SCAN+rVV10": [13.0, 13.1, 13.1], "optB88-vdW": [13.0, 13.0, 13.0], "RPBE": [12.9, 13.0, 13.0], "range": [0.1, 0.1, 0.1], "range_without_RPBE": [0.0, 0.1, 0.1]}}, "backward": {"rev-vdW-DF2_zero_point_change_to_the_top_eV": 0.0, "rev-vdW-DF2_prefactor_over_the_top_at_300_°C_per_s": "1.6e+13", "log10_rate_constant_per_s": {"rev-vdW-DF2": [10.1, 10.7, 11.1], "r²SCAN+rVV10": [9.9, 10.6, 11.0], "optB88-vdW": [11.4, 11.7, 12.0], "RPBE": [10.7, 11.2, 11.6], "range": [1.5, 1.1, 1.0], "range_without_RPBE": [1.5, 1.1, 1.0]}}, "from_the_gas": {"about": "Of an ideal gas that is trapped at every collision, and then either leaves or takes this step, on 15 sites a nm².", "collisions_per_site_and_s_at_10_Pa": [9500.0, 8600.0, 8000.0], "log10_chance_per_collision": {"rev-vdW-DF2": [0.0, 0.0, 0.0], "r²SCAN+rVV10": [0.0, 0.0, 0.0], "optB88-vdW": [0.0, 0.0, 0.0], "RPBE": [0.0, 0.0, 0.0], "range": [0.0, 0.0, 0.0], "range_without_RPBE": [0.0, 0.0, 0.0]}}}, "in_rev-vdW-DF2": {"apart": {"SiH3CH2CHCH2*": "C to 1 Ni (×2); Si to 2 Ni; H to 1 Ni (×2)", "SiH2CH2CHCH2*": "C to 1 Ni (×2); Si to 3 Ni and 2 Si; H to 1 Ni (×2)", "H*": "H to 2 Ni"}, "along_the_path": {"before": {"eV_against_the_top_on_the_structures_mesh": -0.02, "parting_Si9–H12_Å": 1.8, "bonded": "C to 1 Ni (×2); Si to 2 Ni; H to 1 Ni (×2)"}, "top": {"eV_against_the_top_on_the_structures_mesh": 0.0, "parting_Si9–H12_Å": 2.09, "bonded": "C to 1 Ni (×2); Si to 2 Ni; H to 1 Ni (×2)"}, "after": {"eV_against_the_top_on_the_structures_mesh": -0.02, "parting_Si9–H12_Å": 2.45, "bonded": "C to 1 Ni (×2); Si to 2 Ni; H to 1 Ni; H to 1 Ni and 1 Si"}}, "at_the_top": {"bonds_to_the_slab_Å": {"C1–Ni(s)": [2.06], "C4–Ni(s)": [2.11], "Si9–Ni(s)": [2.26, 2.29], "H11–Ni(s)": [1.59], "H12–Ni(s)": [1.53]}, "own_bonds_Å": {"C1–C4": 1.4, "C4–C6": 1.51, "C6–Si9": 1.91, "Si9–H10": 1.5, "Si9–H11": 1.71}, "bader_charge_e": -0.05, "bader_charges_e": {"C1": -0.14, "C4": -0.08, "C6": -0.64, "Si9": 2.01}, "work_function_eV": {"clean": 4.95, "with_it": 4.5}, "d_band_centre_of_the_bonded_atoms_when_clean_eV": -1.43, "largest_move_of_a_slab_atom_Å": 0.41, "wavenumbers_cm-1": "374i 92 109 123 212 257 303 313 408 429 453 511 608 687 705 711 802 878 899 911 1047 1110 1122 1202 1243 1365 1381 1479 1582 1742 2122 2896 2943 3020 3028 3111", "structure_Å": "C1 0.00 0.00 2.03; H2 0.27 -1.03 2.26; H3 -1.06 0.26 2.15; C4 0.98 0.99 2.07; H5 2.01 0.66 2.24; C6 0.75 2.44 2.45; H7 0.59 2.47 3.55; H8 1.68 3.02 2.27; Si9 -0.66 3.49 1.71; H10 -1.15 4.38 2.81; H11 -2.00 2.45 1.64; H12 0.44 5.11 0.97; Ni(s) 0.64 0.31 0.10; Ni(s) -0.25 4.55 -0.28; Ni(s) -2.01 2.72 0.08"}}, "doubts": ["Some of these results are doubtful; see the notes after them."], "notes_on_the_results": {"doubts": ["On PET-MAD the molecule broke as it landed in 20 of 112 tries, so it probably also has a faster way to split than this one."]}, "run_times": ["a search for a fragment's poses with the learned potential PET-MAD (84 atoms): 1,146 s on 16 vCPUs (AMD EPYC).", "a search for a step's saddles with the learned potential PET-MAD (84 atoms): 545 s on 16 vCPUs (AMD EPYC).", "rev-vdW-DF2 search for a saddle and its ends in our DFT code, with the learned potential PET-MAD choosing the steps (84 atoms): 600 s on 16 vCPUs (AMD EPYC).", "rev-vdW-DF2 relaxation of a slab in our DFT code (72 atoms): 23 s on 16 vCPUs (AMD EPYC).", "rev-vdW-DF2 single point on a slab in our DFT code, with a search for lower electronic states, 3 runs (72 to 84 atoms): 21 to 215 s each on 16 vCPUs (AMD EPYC).", "r²SCAN+rVV10 single point on a slab in our DFT code, with a search for lower electronic states, 2 runs (72 to 84 atoms): 89 to 122 s each on 16 vCPUs (AMD EPYC).", "optB88-vdW single point on a slab in our DFT code, with a search for lower electronic states, 2 runs (72 to 84 atoms): 32 to 44 s each on 16 vCPUs (AMD EPYC).", "RPBE single point on a slab in our DFT code, with a search for lower electronic states, 2 runs (72 to 84 atoms): 26 to 30 s each on 16 vCPUs (AMD EPYC).", "searches for saddles and their ends with a learned potential, and not DFT (84 atoms): 40 s on one shared H100.", "rev-vdW-DF2 force constants of an adsorbate by finite differences in our DFT code, 2 runs (84 atoms): 896 to 1,245 s each on 16 vCPUs (Intel Xeon)."]}